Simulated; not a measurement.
{"formula": "CaMoNiP2", "space_group": "I-4m2", "property": "optical response and colour of a metal", "method": {"name": "r²SCAN", "program": "dft", "known_error": "In our tests on 21 metals, its reflectance near 633 nm missed the measured one by 4 percentage points in the median, but by 19 to 28 in copper, TiN and AuAl₂, and in an earlier test by 38 in VN."}, "notes": ["The spectrum is that of independent particles, without local fields or spin–orbit coupling. The free electrons' damping isn't calculated, but taken as 0.1 eV. The transitions between bands are smeared by 0.1 eV, and their lifetimes, which would smooth peaks and dips, are left out.", "A reflectance is a flat surface's at normal incidence, and the colour is that of its mirror reflection in daylight. They and ε are means over polarisations. The film is free-standing and has that mean ε, and the sunlight is AM1.5G. The sphere is far smaller than the wavelength, and a value for a range is a mean over photon energy. The dip is the lowest clear local minimum from 390 to 750 nm, and its place is only rough.", "The lowest plasmon is taken as the first energy at which ε₁ rises through zero with an ε₂ under 2, or under 5 if that zero is sharp. The strongest peak of energy loss can lie far higher. Over 8 eV ε₁ often grazes zero, so the plasmon can be many eV wide, and another zero could have counted. Its energy hasn't been tested against measurement."], "structure": {"cell": {"a": 3.895, "c": 11.327}, "sites": [["Ca", "2a", 0, 0, 0], ["Mo", "2c", 0, 0.5, 0.25], ["Ni", "2d", 0, 0.5, 0.75], ["P", "4e", 0, 0, 0.3619]], "relaxed_in": "r²SCAN", "starting_structure": "a calculated one from the Alexandria database"}, "values": {"unscreened_plasma_energy_of_free_electrons_eV": 3.31, "least_unscreened_plasma_energy_over_polarisations_eV": 2.99, "polarisation_of_plasmon_and_onset": "across c", "lowest_plasmon_eV": 18.45, "interband_onset_eV": null, "reflectance_percent": {"450 nm": 39, "550 nm": 50, "633 nm": 46, "650 nm": 46}, "permittivity_at_633_nm": {"ε1": 5.9, "ε2": 17}, "dip_in_reflectance": {"wavelength_nm": 700, "reflectance_percent": 43}, "interband_ε2": {"0.5 eV": 20, "0.75 eV": 19, "1 eV": 18, "1.25 eV": 18, "1.5 eV": 16, "2 eV": 16, "3 eV": 8.0, "5 eV": 8.9}, "colour_CIELAB": {"L*": 75, "a*": -9, "b*": 11, "C*": 14}, "sunlight_absorbed_by_an_opaque_piece_percent": 53, "daylight_through_a_10_nm_film_percent": 27, "width_of_hyperbolic_range_eV": 0.0, "absorption_of_a_small_sphere_in_water_um2_per_um3": {"400 to 700 nm": 18, "700 to 1350 nm": 6.4}, "mean_interband_ε2_from_800_to_2500_nm": 18}, "ground_state": {"method": "r²SCAN", "program": "dft", "energy_above_hull_meV_per_atom": 88, "magnetic_order": "none"}, "notes_on_the_results": {"notes": ["The free electrons' plasma energy is 3.31 eV (3.5 across c and 3.0 along c). The plasmon is given for light polarised across c, where the crystal conducts best. That polarisation's ε₁ first rises through zero at 0.73 eV, but with an ε₂ of 25 that is too damped to count as a plasmon. The lowest zero that is sharp, or has little loss, is the plasmon at 18.45 eV. By axis, the lowest plasmons are: none under 8 eV (a zero at 0.73 eV is too damped) across c and 7.70 eV (a zero at 0.65 eV is too damped) along c.", "Up to 8 eV, the mean ε₂ of the transitions between bands has local peaks of 19 at 2.2 eV and 11 at 5.2 eV. For light polarised across c, the ε₂ of the transitions between bands is already over 1 at 0.3 eV, the lowest energy that is looked at, so no onset is given. A clear window, in which it stays under 1 just above the plasmon, is looked for only where the plasmon lies under 5 eV.", "At 633 nm, depending on the polarisation, it reflects 48% across c and 41% along c, a contrast of 7 points.", "Between 0.5 and 5 eV, a small sphere of it in water absorbs with its most prominent peak at 3.76 eV, where its cross-section for each volume is 31 μm² per μm³ and ε is 2.1 + 7.7i for the polarisation that absorbs most. By 5 eV that cross-section has risen further, to 46. The sphere's plasmon needs ε₁ near −3.5 and a small ε₂.", "From 6.28 eV to 7.66 eV, ε₁ is negative for one polarisation and positive for another, and that is the widest of several such stretches. But to count as hyperbolic it has to be larger in size than ε₂ in both, and no such range is 0.05 eV wide. Within that stretch it comes nearest at 7.00 eV, where ε is 0.98 + 4.7i across c and −1.2 + 5.7i along c."]}, "run_times": {"this_property": ["r²SCAN single point with independent-particle optics (5 atoms, 800 k-points, 400-point k-mesh for the optics, 70 bands, k·p interpolation between the k-points): 44 s on 4 vCPUs (Intel Xeon)."]}}